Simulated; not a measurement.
{"formula": "Rh3PtSi2", "space_group": "Pmc2_1", "property": "optical response and colour of a metal", "method": {"name": "r²SCAN", "program": "dft", "known_error": "In our tests on 21 metals, its reflectance near 633 nm missed the measured one by 4 percentage points in the median, but by 19 to 28 in copper, TiN and AuAl₂, and in an earlier test by 38 in VN."}, "notes": ["The spectrum is that of independent particles, without local fields or spin–orbit coupling. The free electrons' damping isn't calculated, but taken as 0.1 eV. The transitions between bands are smeared by 0.1 eV, and their lifetimes, which would smooth peaks and dips, are left out.", "A reflectance is a flat surface's at normal incidence, and the colour is that of its mirror reflection in daylight. They and ε are means over polarisations. The film is free-standing and has that mean ε, and the sunlight is AM1.5G. The sphere is far smaller than the wavelength, and a value for a range is a mean over photon energy.", "The lowest plasmon is taken as the first energy at which ε₁ rises through zero with an ε₂ under 2, or under 5 if that zero is sharp. The strongest peak of energy loss can lie far higher. Over 8 eV ε₁ often grazes zero, so the plasmon can be many eV wide, and another zero could have counted. Its energy hasn't been tested against measurement."], "values": {"unscreened_plasma_energy_of_free_electrons_eV": 3.18, "least_unscreened_plasma_energy_over_polarisations_eV": 2.56, "polarisation_of_plasmon_and_onset": "along b", "lowest_plasmon_eV": 23.16, "interband_onset_eV": null, "reflectance_percent": {"450 nm": 49, "550 nm": 52, "633 nm": 53, "650 nm": 53}, "permittivity_at_633_nm": {"ε1": 0.89, "ε2": 20}, "interband_ε2": {"0.5 eV": 71, "0.75 eV": 51, "1 eV": 39, "1.25 eV": 39, "1.5 eV": 25, "2 eV": 20, "3 eV": 13, "5 eV": 8.2}, "colour_CIELAB": {"L*": 77, "a*": 0, "b*": 3, "C*": 3}, "sunlight_absorbed_by_an_opaque_piece_percent": 42, "daylight_through_a_10_nm_film_percent": 24, "width_of_hyperbolic_range_eV": 0.0, "absorption_of_a_small_sphere_in_water_um2_per_um3": {"400 to 700 nm": 15, "700 to 1350 nm": 5.0}, "mean_interband_ε2_from_800_to_2500_nm": 43}, "structure": {"cell": {"a": 3.919, "b": 7.289, "c": 5.673}, "sites": [["Rh", "2a", 0, 0.0618, 0], ["Rh", "2a", 0, 0.3231, 0.3774], ["Rh", "2b", 0.5, 0.1818, 0.6817], ["Pt", "2b", 0.5, 0.4295, 0.0589], ["Si", "2a", 0, 0.3549, 0.7951], ["Si", "2b", 0.5, 0.1322, 0.2711]], "relaxed_in": "r²SCAN", "starting_structure": "a calculated one from the Alexandria database"}, "ground_state": {"method": "r²SCAN", "program": "dft", "energy_above_hull_meV_per_atom": 76, "magnetic_order": "none"}, "notes_on_the_results": {"notes": ["The free electrons' plasma energy is 3.18 eV (2.6 along a, 4.0 along b and 2.8 along c). The plasmon is given for light polarised along b, where the crystal conducts best. That polarisation's ε₁ first rises through zero at 3.44 eV, but with an ε₂ of 11 that is too damped to count as a plasmon. The lowest zero that is sharp, or has little loss, is the plasmon at 23.16 eV.", "For light polarised along b, the ε₂ of the transitions between bands is already over 1 at 0.3 eV, the lowest energy that is looked at, so no onset is given. A clear window, in which it stays under 1 just above the plasmon, is looked for only where the plasmon lies under 5 eV.", "At 633 nm, by axis, ε is 4.8 + 18i along a, −1.2 + 21i along b and −1.0 + 22i along c. Depending on the polarisation, it reflects 48% along a, 55% along b and 56% along c, a contrast of 8 points.", "The absorption of a small sphere of it in water has no strong, clear peak between 0.5 and 5 eV, but rises to 49 μm² per μm³ by 5 eV. The sphere's plasmon needs ε₁ near −3.5 and a small ε₂.", "From 1.62 eV to 3.62 eV, ε₁ is negative for one polarisation and positive for another, and that is the widest of several such stretches. But to count as hyperbolic it has to be larger in size than ε₂ in both, and no such range is 0.05 eV wide. Within that stretch it comes nearest at 1.81 eV, where ε is 2.5 + 17i along a, −3.0 + 21i along b and 1.3 + 23i along c."]}, "run_times": {"this_property": ["r²SCAN single point with independent-particle optics (12 atoms, 400 k-points, 200-point k-mesh for the optics, 171 bands, k·p interpolation between the k-points): 3.0 min on 4 vCPUs (Intel Xeon)."]}}